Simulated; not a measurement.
{"formula": "Bi5V2O12", "space_group": "C2", "property": "infrared spectrum", "method": {"name": "r²SCAN+U (U = 1 eV on V), from the harmonic vibrations at Γ and the Born charges, with those charges from Berry phases, and with the electronic permittivity in HSE06", "program": "dft", "known_error": "In our tests of r²SCAN on 200 measured infrared and Raman lines of 41 crystals, half of the frequencies were within 1.6% and nine in ten within 7%, soft ones worst, but no intensity was compared with a measurement; none of those tests was on a magnet."}, "notes": ["By symmetry, the optical modes are 26A + 28B, seen in both Raman and infrared spectra.", "Only a few kinds of bond are examined in naming a mode's motion, so it may also stretch others.", "The lines are at their harmonic, transverse frequencies, and a negative one is imaginary. Stability away from Γ wasn't calculated. Intensities are areas, averaged over directions and for a mole of the formula as it's written. A relative one has the largest as 100. Brackets give the direction of the field that is absorbed. Only the main shares of the kinetic energy are given.", "r²SCAN can greatly overstate the polar distortion of a salt of Pb or Bi, and the frequencies and the static permittivity may then be well off.", "The values leave out spin–orbit coupling.", "The remaining notes are on the crystal's structure and ground state.", "r²SCAN+U can choose the wrong magnetic order, or give one to a crystal that really has none.", "A U can give moments to a compound with one d electron that really has none, as it does the metal SrVO₃, and VO₂, whose ions really pair.", "With a U, an order of the d orbitals can distort a crystal far more than it really does."], "caution": "Some of these results are doubtful; see the notes after them.", "structure": {"cell": {"a": 12.527, "b": 6.048, "c": 7.433, "beta": 107.02}, "sites": [["Bi", "2a", 0, 0, 0], ["Bi", "4c", 0.1853, 0.4959, 0.8571], ["Bi", "4c", 0.1881, 0.4968, 0.33], ["V", "2b", 0, 0.2025, 0.5], ["V", "2b", 0, 0.7362, 0.5], ["O", "4c", 0.0006, 0.0115, 0.6774], ["O", "4c", 0.0015, 0.4975, 0.3229], ["O", "4c", 0.1473, 0.259, 0.0756], ["O", "4c", 0.1497, 0.2609, 0.574], ["O", "4c", 0.1513, 0.7445, 0.0753], ["O", "4c", 0.1517, 0.7477, 0.5772]], "relaxed_in": "r²SCAN+U (U = 1 eV on V)", "starting_structure": "a calculated one from the Alexandria database"}, "values": {"infrared_active_lines": 54, "strongest_line_cm-1": null, "as_calculated_for_the_unstable_structure": {"strongest_line_cm-1": 521, "its_intensity_km_per_mol": 4239, "total_intensity_km_per_mol": 28654, "highest_polar_longitudinal_frequency_cm-1": 744, "lines": [{"frequency_cm-1": -52, "symmetry": "B (⊥ b)", "relative_intensity": 2, "raman_active": true, "kinetic_energy": "Bi 61%, O 39%"}, {"frequency_cm-1": -49, "symmetry": "B (⊥ b)", "relative_intensity": 2, "raman_active": true, "kinetic_energy": "Bi 54%, O 44%"}, {"frequency_cm-1": 25, "symmetry": "A (∥ b)", "relative_intensity": 0, "raman_active": true, "kinetic_energy": "Bi 80%, O 20%"}, {"frequency_cm-1": 35, "symmetry": "B (⊥ b)", "relative_intensity": 0, "raman_active": true, "kinetic_energy": "Bi 75%"}, {"frequency_cm-1": 49, "symmetry": "A (∥ b)", "relative_intensity": 0, "raman_active": true, "kinetic_energy": "Bi 90%"}, {"frequency_cm-1": 72, "symmetry": "B (⊥ b)", "relative_intensity": 8, "raman_active": true, "kinetic_energy": "Bi 78%"}, {"frequency_cm-1": 75, "symmetry": "A (∥ b)", "relative_intensity": 0, "raman_active": true, "kinetic_energy": "Bi 94%"}, {"frequency_cm-1": 86, "symmetry": "A (∥ b)", "relative_intensity": 0, "raman_active": true, "kinetic_energy": "Bi 94%"}, {"frequency_cm-1": 95, "symmetry": "A (∥ b)", "relative_intensity": 9, "raman_active": true, "kinetic_energy": "Bi 71%, O 15%"}, {"frequency_cm-1": 100, "symmetry": "B (⊥ b)", "relative_intensity": 6, "raman_active": true, "kinetic_energy": "O 46%, Bi 43%"}, {"frequency_cm-1": 105, "symmetry": "B (⊥ b)", "relative_intensity": 22, "raman_active": true, "kinetic_energy": "O 44%, Bi 42%"}, {"frequency_cm-1": 111, "symmetry": "A (∥ b)", "relative_intensity": 2, "raman_active": true, "kinetic_energy": "Bi 37%, O 32%, V 31%"}, {"frequency_cm-1": 122, "symmetry": "B (⊥ b)", "relative_intensity": 33, "raman_active": true, "kinetic_energy": "Bi 50%, O 33%, V 18%"}, {"frequency_cm-1": 128, "symmetry": "B (⊥ b)", "relative_intensity": 9, "raman_active": true, "kinetic_energy": "Bi 78%, O 17%"}, {"frequency_cm-1": 130, "symmetry": "A (∥ b)", "relative_intensity": 0, "raman_active": true, "kinetic_energy": "O 83%, Bi 17%"}, {"frequency_cm-1": 141, "symmetry": "B (⊥ b)", "relative_intensity": 32, "raman_active": true, "kinetic_energy": "Bi 53%, O 27%, V 19%"}, {"frequency_cm-1": 148, "symmetry": "A (∥ b)", "relative_intensity": 0, "raman_active": true, "kinetic_energy": "O 72%, Bi 26%"}, {"frequency_cm-1": 154, "symmetry": "A (∥ b)", "relative_intensity": 0, "raman_active": true, "kinetic_energy": "Bi 90%"}, {"frequency_cm-1": 155, "symmetry": "B (⊥ b)", "relative_intensity": 27, "raman_active": true, "kinetic_energy": "Bi 47%, O 31%, V 22%"}, {"frequency_cm-1": 178, "symmetry": "A (∥ b)", "relative_intensity": 42, "raman_active": true, "kinetic_energy": "O 93%"}, {"frequency_cm-1": 192, "symmetry": "B (⊥ b)", "relative_intensity": 50, "raman_active": true, "kinetic_energy": "O 59%, Bi 40%"}, {"frequency_cm-1": 210, "symmetry": "A (∥ b)", "relative_intensity": 94, "raman_active": true, "kinetic_energy": "O 77%, V 20%"}, {"frequency_cm-1": 220, "symmetry": "B (⊥ b)", "relative_intensity": 24, "raman_active": true, "kinetic_energy": "O 92%"}, {"frequency_cm-1": 240, "symmetry": "A (∥ b)", "relative_intensity": 1, "raman_active": true, "kinetic_energy": "O 97%"}, {"frequency_cm-1": 242, "symmetry": "B (⊥ b)", "relative_intensity": 0, "raman_active": true, "kinetic_energy": "O 95%"}, {"frequency_cm-1": 255, "symmetry": "B (⊥ b)", "relative_intensity": 11, "raman_active": true, "kinetic_energy": "O 75%, V 23%"}, {"frequency_cm-1": 273, "symmetry": "A (∥ b)", "relative_intensity": 14, "raman_active": true, "kinetic_energy": "O 81%, V 17%"}, {"frequency_cm-1": 278, "symmetry": "B (⊥ b)", "relative_intensity": 1, "raman_active": true, "kinetic_energy": "O 66%, V 32%"}, {"frequency_cm-1": 287, "symmetry": "A (∥ b)", "relative_intensity": 0, "raman_active": true, "kinetic_energy": "O 51%, V 47%"}, {"frequency_cm-1": 291, "symmetry": "A (∥ b)", "relative_intensity": 0, "raman_active": true, "kinetic_energy": "O 92%"}, {"frequency_cm-1": 298, "symmetry": "B (⊥ b)", "relative_intensity": 5, "raman_active": true, "kinetic_energy": "O 75%, V 23%"}, {"frequency_cm-1": 301, "symmetry": "A (∥ b)", "relative_intensity": 0, "raman_active": true, "kinetic_energy": "O 98%"}, {"frequency_cm-1": 310, "symmetry": "B (⊥ b)", "relative_intensity": 4, "raman_active": true, "kinetic_energy": "O 83%, V 16%"}, {"frequency_cm-1": 319, "symmetry": "B (⊥ b)", "relative_intensity": 2, "raman_active": true, "kinetic_energy": "O 94%"}, {"frequency_cm-1": 328, "symmetry": "A (∥ b)", "relative_intensity": 0, "raman_active": true, "kinetic_energy": "O 99%"}, {"frequency_cm-1": 332, "symmetry": "B (⊥ b)", "relative_intensity": 4, "raman_active": true, "kinetic_energy": "O 92%"}, {"frequency_cm-1": 362, "symmetry": "B (⊥ b)", "relative_intensity": 0, "raman_active": true, "kinetic_energy": "O 99%"}, {"frequency_cm-1": 372, "symmetry": "A (∥ b)", "relative_intensity": 6, "raman_active": true, "kinetic_energy": "O 95%"}, {"frequency_cm-1": 374, "symmetry": "B (⊥ b)", "relative_intensity": 41, "raman_active": true, "kinetic_energy": "O 77%, V 21%"}, {"frequency_cm-1": 381, "symmetry": "A (∥ b)", "relative_intensity": 0, "raman_active": true, "kinetic_energy": "O 99%"}, {"frequency_cm-1": 385, "symmetry": "B (⊥ b)", "relative_intensity": 8, "raman_active": true, "kinetic_energy": "O 88%"}, {"frequency_cm-1": 421, "symmetry": "B (⊥ b)", "relative_intensity": 8, "raman_active": true, "kinetic_energy": "O 77%, V 21%"}, {"frequency_cm-1": 424, "symmetry": "A (∥ b)", "relative_intensity": 7, "raman_active": true, "kinetic_energy": "O 97%"}, {"frequency_cm-1": 448, "symmetry": "A (∥ b)", "relative_intensity": 0, "raman_active": true, "kinetic_energy": "O 95%"}, {"frequency_cm-1": 450, "symmetry": "B (⊥ b)", "relative_intensity": 11, "raman_active": true, "kinetic_energy": "O 95%", "motion": "stretches V–O"}, {"frequency_cm-1": 482, "symmetry": "A (∥ b)", "relative_intensity": 0, "raman_active": true, "kinetic_energy": "O 93%"}, {"frequency_cm-1": 494, "symmetry": "B (⊥ b)", "relative_intensity": 0, "raman_active": true, "kinetic_energy": "O 70%, V 28%", "motion": "stretches V–O"}, {"frequency_cm-1": 519, "symmetry": "A (∥ b)", "relative_intensity": 0, "raman_active": true, "kinetic_energy": "O 88%"}, {"frequency_cm-1": 521, "symmetry": "B (⊥ b)", "relative_intensity": 100, "raman_active": true, "kinetic_energy": "O 69%, V 29%", "motion": "stretches V–O"}, {"frequency_cm-1": 555, "symmetry": "B (⊥ b)", "relative_intensity": 6, "raman_active": true, "kinetic_energy": "O 98%"}, {"frequency_cm-1": 600, "symmetry": "A (∥ b)", "relative_intensity": 5, "raman_active": true, "kinetic_energy": "O 90%", "motion": "stretches V–O"}, {"frequency_cm-1": 625, "symmetry": "B (⊥ b)", "relative_intensity": 65, "raman_active": true, "kinetic_energy": "O 63%, V 37%", "motion": "stretches V–O"}, {"frequency_cm-1": 671, "symmetry": "A (∥ b)", "relative_intensity": 2, "raman_active": true, "kinetic_energy": "O 97%", "motion": "stretches V–O"}, {"frequency_cm-1": 735, "symmetry": "A (∥ b)", "relative_intensity": 6, "raman_active": true, "kinetic_energy": "O 91%", "motion": "stretches V–O"}]}}, "ground_state": {"method": "r²SCAN+U", "program": "dft", "energy_above_hull_meV_per_atom": 79, "magnetic_order": "antiferromagnetic"}, "notes_on_the_results": {"notes": ["The field's k-mesh was a little too coarse. So HSE06's response is corrected by half of the change that PBEsol+U shows from that mesh to a converged one, since HSE06's electronic permittivity changed by about that share in our tests. Uncorrected, the mean electronic permittivity is 6.36. In our tests HSE06's electronic permittivity was 5% below the measured one in MnO, and 7 to 25% below PBEsol+U's in four oxides.", "The second strongest line, at 210 cm⁻¹, is 94% as strong as the strongest, so a small error could make them change places. No line or strength counts as a value, since the structure is unstable.", "The Born charges, as means over directions and each element's atoms, are 4.98 for Bi, 5.55 for V and −3.00 for O. A line's dipole needn't follow from the mean Born charges, since their principal values run from 4.02 to 6.02 for Bi, from 2.05 to 7.73 for V and from −5.51 to −0.97 for O.", "An imaginary frequency means that in r²SCAN+U the crystal would distort along that vibration. Moving the atoms along the vibration at 52i cm⁻¹ would lower the space group to P1.", "The remaining notes are on the crystal's structure and ground state.", "The crystal's relaxation began in space group C2/m with 19 atoms in the primitive cell, and didn't keep that symmetry."]}, "run_times": {"this_property": ["r²SCAN+U finite-difference Γ-point phonons with their ground state (38 atoms, 30 k-points, spin-polarised): 2.3 h on 16 vCPUs (AMD EPYC).", "r²SCAN+U single point with Berry-phase polarisation, 58 runs (38 atoms, 5×5×5 k-mesh, spin-polarised): 5.8 to 12 min each on 32 vCPUs (AMD EPYC), summing to 8.2 h.", "HSE06 single point (38 atoms, 12 k-points, spin-polarised): 11 min on 16 vCPUs (AMD EPYC).", "HSE06 DFPT permittivity and Born charges with their ground state (38 atoms, 12 k-points, spin-polarised): 92 min on 32 vCPUs (AMD EPYC).", "PBEsol+U single point, 3 runs (38 atoms, spin-polarised): from 17 s (24 k-points) to 26 s (72 k-points) on 16 vCPUs (AMD EPYC), summing to 69 s.", "PBEsol+U search for the lowest filling of the orbitals (38 atoms, 9 k-points, spin-polarised, light settings): 2.2 min on 4 vCPUs (AMD EPYC).", "PBEsol+U single point with band energies, 2 runs (38 atoms, 72 k-points, spin-polarised): 82 s (bands at 45 k-points) and 97 s (bands at 62 k-points) on 16 vCPUs (AMD EPYC).", "PBEsol+U DFPT permittivity and Born charges with their ground state (38 atoms, 12 k-points, spin-polarised): 7.3 min on 16 vCPUs (AMD EPYC).", "PBEsol+U DFPT permittivity and Born charges with their ground state (38 atoms, 48 k-points, 288-point k-mesh for the field's response in a reduced basis, spin-polarised): 43 min on 32 vCPUs (Intel Xeon).", "Together these used 378 vCPU-hours."]}}